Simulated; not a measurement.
{"formula": "Ta3Al2C", "space_group": "P4_132", "property": "core-level shift in X-ray photoemission", "of": {"line": "Al 2p", "reference": "aluminium, in space group 225"}, "method": {"name": "r²SCAN without spin–orbit coupling, with a core electron lifted to the Fermi level on one atom in a supercell of 48 atoms, and the valence electrons relaxed (ΔSCF). Our own script subtracts the reference crystal's result", "program": "VASP 6.6.1", "known_error": "In our tests on 43 lines of metals it missed the measured shifts by 0.3 eV on average, and Pd's and Pt's in intermetallics were about 0.6 too high."}, "notes": ["A positive shift is a higher binding energy than the reference's. The initial-state part is from the level's depth in the ground state, and the screening part is positive where the hole is screened less well than in the reference. Satellites, vibrations and surfaces are left out.", "The level's depth is from the crystal's own cell, and the screening part from two runs of the supercell with the same settings, with the hole and without. There the hole's atom is a species of its own, and the others may have softer PAW files.", "The reference was calculated at its measured structure."], "structure": {"cell": {"a": 7.059}, "sites": [["Ta", "12d", 0.125, 0.2049, 0.4549], ["Al", "8c", 0.0704, 0.0704, 0.0704], ["C", "4a", 0.375, 0.375, 0.375]], "relaxed_in": "r²SCAN", "starting_structure": "a calculated one from the Materials Project"}, "values": {"binding_energy_from_the_fermi_level_eV": 72.36, "binding_energy_shift_eV": -0.34, "initial_state_part_eV": -0.73, "screening_part_eV": 0.39, "counted_from": "the Fermi level", "reference_counted_from": "the Fermi level"}, "ground_state": {"method": "r²SCAN", "program": "our DFT code", "energy_above_hull_meV_per_atom": 0, "magnetic_order": "none"}, "run_times": {"this_property": ["VASP, r²SCAN ground state with its core levels, 2 runs: 12 s (1 atom, 23×23×23 k-mesh) and 3.2 min (24 atoms, 256 k-points) on 16 vCPUs.", "VASP, r²SCAN ΔSCF core-level binding energy from a ground state and a core-hole run, 2 runs (4×4×4 k-mesh): 77 s (27 atoms) and 9.9 min (48 atoms) on 16 vCPUs (AMD EPYC).", "Together these used 3.9 vCPU-hours.", "Its runs, timed or not, include those on its reference."]}}